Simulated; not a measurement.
{"material": "amorphous Sc₀.₆Si₀.₄O₁.₀₃N₀.₄₄ on GaN", "family": "amorphous insulators on GaN and silicon carbide", "design": {"channel": "GaN", "host": "Sc", "guest": "Si", "share": 0.4, "nitrogen": 0.3}, "what": "one cell of amorphous Sc₀.₆Si₀.₄O₁.₀₃N₀.₄₄", "formula": "Sc27N19O48Si18", "method": "Quenched from the melt with the learned potential PET-MAD, which also gave the vibrations, and relaxed with its cell in r²SCAN (our DFT code). The gap with vibrations is from one snapshot, so its difference from the gap at rest is noisy. A gap is at Γ. It passes over one filled level for every 20 anions, and up to as many empty ones that are spread over fewer than ten atoms. The optical permittivity is from r²SCAN in VASP.", "check_against_measurements": {"summary": "Barriers for holes were compared with 18 photoemission values from three groups, mostly of simple oxides on GaN. A change of insulator within one group's values was 0.63 eV off, against 1.03 eV for predicting no change, but among the metal oxides alone it was hardly better than predicting no change. Barriers for electrons failed the same check (1.6 eV off, no better than no change), and oxynitrides, the interface's own dipole and the other properties are unchecked.", "properties": {"barrier for holes": {"bar": "missed, with an error in a change of 0.63 eV, where 0.5 was allowed and predicting no change gives 1.03", "least_change_taken_as_resolved": "0.65 eV"}}, "failed": {"barrier for electrons": "an error in a change of 1.63 eV, against a bar of 0.50 and 1.60 for predicting no change"}}, "known_limit": "Against 12 measured cases on GaN and SiC, ten of this method's conduction edges were within about 0.8 eV, as often high as low. MgO's was about 3 eV too low, and that of an oxide of Al and Ti 1.5 eV too high. So a change in the barrier for electrons between insulators was no better than predicting none.", "caveats": ["By our own rule, a cell is partly crystallised if its cations' strongest Bragg peak is over half a perfect crystal's. Glassy ones have 0.15 to 0.4 of it, and some lie between.", "The hybrid's gaps of these glasses can miss those of real films by about 2 eV either way. Silica's is 9.9 eV against a measured 8.9 (Afanas'ev and Stesmans, 2000), and MgO's barriers on GaN are 2.3 eV for holes and 0.1 for electrons, against a measured 1.2 and 2.8 (Supardan and colleagues, 2019)."], "quench_ps": 14.7, "partly_crystallised": false, "density_g_cm3": 3.271, "optical_permittivity_zz": 3.889, "gap_ev": {"r2scan": 3.706, "hse06": 4.599, "dielectric_dependent_pbe0": 5.424, "dielectric_dependent_pbe0_with_vibrations": 5.599}, "cations": {"Sc": {"anions_around": 5.815, "median_bond_angstrom": 2.16}, "Si": {"anions_around": 4.0, "median_bond_angstrom": 1.679}}, "largest_force_left_ev_angstrom": 0.03, "structure_from_learned_potential": {"lattice_angstrom": [[11.181, 0.0, 0.0], [0.0, 11.181, 0.0], [0.0, 0.0, 11.181]], "sites_fractional": [["Si", 0.1303, 0.4713, 0.1979], ["Sc", 0.6855, 0.8812, 0.2879], ["O", 0.3065, 0.7979, 0.3014], ["Sc", 0.2384, 0.9176, 0.9185], ["N", 0.2003, 0.2975, 0.8167], ["O", 0.77, 0.6305, 0.6596], ["Si", 0.2251, 0.1485, 0.796], ["Si", 0.5001, 0.9783, 0.0898], ["Si", 0.6564, 0.4051, 0.155], ["O", 0.4153, 0.1036, 0.4701], ["Sc", 0.0758, 0.0814, 0.5638], ["N", 0.1632, 0.0033, 0.2693], ["N", 0.3551, 0.7359, 0.5937], ["O", 0.3937, 0.983, 0.1886], ["N", 0.5886, 0.3814, 0.0219], ["O", 0.9504, 0.7695, 0.4928], ["O", 0.6525, 0.29, 0.253], ["O", 0.3662, 0.2736, 0.1635], ["O", 0.0527, 0.8364, 0.923], ["Si", 0.6176, 0.6473, 0.2001], ["N", 0.6467, 0.0591, 0.3537], ["O", 0.4194, 0.9203, 0.7213], ["N", 0.2784, 0.7509, 0.8359], ["Si", 0.0936, 0.7617, 0.5293], ["O", 0.8915, 0.0007, 0.8524], ["Si", 0.3938, 0.7702, 0.7372], ["N", 0.6112, 0.6555, 0.047], ["O", 0.6036, 0.4928, 0.7882], ["O", 0.8049, 0.5779, 0.4272], ["Si", 0.2439, 0.6645, 0.3096], ["O", 0.9855, 0.3532, 0.461], ["Sc", 0.3252, 0.9518, 0.5634], ["Si", 0.7299, 0.1861, 0.3294], ["Sc", 0.9347, 0.3274, 0.144], ["O", 0.9972, 0.4855, 0.2599], ["Si", 0.3146, 0.3917, 0.7823], ["Sc", 0.6047, 0.8846, 0.6514], ["Sc", 0.9897, 0.1225, 0.9656], ["O", 0.0919, 0.4126, 0.0711], ["Sc", 0.521, 0.533, 0.9393], ["Sc", 0.937, 0.5975, 0.7587], ["Si", 0.553, 0.0484, 0.4731], ["O", 0.5319, 0.1058, 0.0334], ["O", 0.9609, 0.178, 0.6544], ["O", 0.2127, 0.3963, 0.5287], ["O", 0.8698, 0.9139, 0.3316], ["Sc", 0.2466, 0.5753, 0.5492], ["O", 0.5327, 0.2181, 0.8334], ["N", 0.5781, 0.5052, 0.2488], ["Sc", 0.3908, 0.4139, 0.2818], ["Sc", 0.9835, 0.0292, 0.2282], ["O", 0.6902, 0.4117, 0.5998], ["N", 0.7958, 0.4434, 0.1158], ["O", 0.4038, 0.3377, 0.6777], ["Sc", 0.6339, 0.4168, 0.4187], ["Sc", 0.0529, 0.3958, 0.8882], ["O", 0.1234, 0.0634, 0.8613], ["Sc", 0.3277, 0.2469, 0.54], ["Sc", 0.1186, 0.6943, 0.0353], ["N", 0.0861, 0.5872, 0.8826], ["Sc", 0.8126, 0.0798, 0.7105], ["O", 0.8316, 0.538, 0.8928], ["N", 0.2428, 0.1063, 0.6496], ["O", 0.5283, 0.7316, 0.7872], ["N", 0.7247, 0.8177, 0.4991], ["O", 0.2723, 0.5273, 0.7327], ["Si", 0.9196, 0.8905, 0.9457], ["O", 0.6264, 0.9115, 0.1192], ["Si", 0.732, 0.6667, 0.5138], ["N", 0.5886, 0.6072, 0.5359], ["Sc", 0.4674, 0.7195, 0.4462], ["Sc", 0.7634, 0.373, 0.9181], ["N", 0.6154, 0.0741, 0.6134], ["O", 0.9734, 0.6874, 0.1314], ["O", 0.2256, 0.8511, 0.0848], ["O", 0.8975, 0.989, 0.5624], ["O", 0.0615, 0.1728, 0.1337], ["Sc", 0.8194, 0.625, 0.0507], ["O", 0.6592, 0.9429, 0.8099], ["Sc", 0.934, 0.6403, 0.3094], ["Sc", 0.5957, 0.259, 0.6794], ["O", 0.7441, 0.2639, 0.4531], ["Sc", 0.4507, 0.2653, 0.9994], ["N", 0.1923, 0.369, 0.2943], ["Sc", 0.5072, 0.047, 0.8453], ["O", 0.1601, 0.194, 0.4349], ["O", 0.9299, 0.9725, 0.0688], ["N", 0.2167, 0.5951, 0.1785], ["O", 0.4567, 0.9025, 0.9701], ["Sc", 0.8768, 0.3277, 0.6003], ["O", 0.3322, 0.0931, 0.8851], ["O", 0.5527, 0.7481, 0.2854], ["Si", 0.1825, 0.6438, 0.7823], ["O", 0.1452, 0.8998, 0.5393], ["O", 0.3804, 0.4219, 0.9087], ["O", 0.3497, 0.5861, 0.3826], ["N", 0.1329, 0.6691, 0.4124], ["Si", 0.2651, 0.9113, 0.2137], ["O", 0.8142, 0.7907, 0.9474], ["N", 0.1037, 0.6735, 0.6535], ["Sc", 0.2169, 0.1835, 0.2301], ["O", 0.9595, 0.4325, 0.7206], ["O", 0.7595, 0.2478, 0.7496], ["Sc", 0.6248, 0.8106, 0.9434], ["O", 0.8573, 0.1709, 0.2582], ["O", 0.7591, 0.695, 0.2251], ["N", 0.9179, 0.284, 0.9604], ["Si", 0.6483, 0.538, 0.6612], ["O", 0.5006, 0.9051, 0.4853], ["Si", 0.86, 0.8832, 0.4748], ["Si", 0.1221, 0.3393, 0.4282], ["O", 0.4647, 0.3506, 0.4284]]}, "structure_after_r2scan": {"lattice_angstrom": [[11.204, -0.177, 0.059], [-0.177, 11.176, -0.051], [0.059, -0.051, 11.168]], "sites_fractional": [["Si", 0.1346, 0.4687, 0.1972], ["Sc", 0.6884, 0.8837, 0.2872], ["O", 0.3025, 0.8033, 0.3031], ["Sc", 0.2244, 0.9185, 0.9183], ["N", 0.2064, 0.2951, 0.8182], ["O", 0.7721, 0.6261, 0.6536], ["Si", 0.2269, 0.1464, 0.798], ["Si", 0.5031, 0.9827, 0.0921], ["Si", 0.6574, 0.4071, 0.1508], ["O", 0.4185, 0.1034, 0.4767], ["Sc", 0.0769, 0.076, 0.5694], ["N", 0.1645, 0.0084, 0.2669], ["N", 0.3622, 0.7291, 0.5993], ["O", 0.3959, 0.9862, 0.1906], ["N", 0.5929, 0.3838, 0.0159], ["O", 0.9503, 0.765, 0.4841], ["O", 0.6525, 0.2912, 0.2471], ["O", 0.3665, 0.2793, 0.1602], ["O", 0.0492, 0.8376, 0.9247], ["Si", 0.6183, 0.6488, 0.2017], ["N", 0.644, 0.0606, 0.3479], ["O", 0.4271, 0.9147, 0.723], ["N", 0.2698, 0.7552, 0.8352], ["Si", 0.0909, 0.7562, 0.5285], ["O", 0.8897, 0.003, 0.8584], ["Si", 0.3939, 0.7659, 0.7449], ["N", 0.6124, 0.6571, 0.0495], ["O", 0.6046, 0.4814, 0.7806], ["O", 0.7993, 0.5714, 0.4206], ["Si", 0.2455, 0.6662, 0.3105], ["O", 0.9902, 0.3611, 0.4651], ["Sc", 0.3274, 0.9497, 0.5674], ["Si", 0.7286, 0.1879, 0.321], ["Sc", 0.9322, 0.3311, 0.1432], ["O", 0.0002, 0.4801, 0.2569], ["Si", 0.3172, 0.3953, 0.7816], ["Sc", 0.6067, 0.891, 0.6469], ["Sc", 0.9879, 0.1262, 0.9694], ["O", 0.0998, 0.4106, 0.0686], ["Sc", 0.5291, 0.5387, 0.9301], ["Sc", 0.9311, 0.595, 0.7616], ["Si", 0.5543, 0.0499, 0.4707], ["O", 0.5321, 0.1105, 0.0325], ["O", 0.9575, 0.1768, 0.6477], ["O", 0.2178, 0.3957, 0.53], ["O", 0.8706, 0.9265, 0.3401], ["Sc", 0.2465, 0.5752, 0.5505], ["O", 0.5197, 0.2153, 0.8278], ["N", 0.5795, 0.5048, 0.247], ["Sc", 0.3945, 0.4168, 0.2819], ["Sc", 0.9853, 0.0339, 0.23], ["O", 0.6923, 0.406, 0.5939], ["N", 0.7985, 0.4486, 0.1154], ["O", 0.4049, 0.3458, 0.6742], ["Sc", 0.6388, 0.415, 0.413], ["Sc", 0.0591, 0.395, 0.8866], ["O", 0.1169, 0.0667, 0.8598], ["Sc", 0.3297, 0.2491, 0.539], ["Sc", 0.1198, 0.6933, 0.0392], ["N", 0.0781, 0.5882, 0.8851], ["Sc", 0.811, 0.0784, 0.7162], ["O", 0.8158, 0.5468, 0.8901], ["N", 0.2452, 0.1028, 0.6515], ["O", 0.518, 0.7181, 0.8063], ["N", 0.7239, 0.8126, 0.4953], ["O", 0.2635, 0.5267, 0.7362], ["Si", 0.9183, 0.8926, 0.9487], ["O", 0.6284, 0.9178, 0.1203], ["Si", 0.7319, 0.6624, 0.5098], ["N", 0.5893, 0.5997, 0.534], ["Sc", 0.4723, 0.7168, 0.45], ["Sc", 0.7669, 0.3744, 0.9122], ["N", 0.6214, 0.0742, 0.6094], ["O", 0.9739, 0.6872, 0.1351], ["O", 0.2244, 0.8524, 0.0861], ["O", 0.8999, 0.973, 0.5795], ["O", 0.0618, 0.1772, 0.1352], ["Sc", 0.818, 0.6293, 0.051], ["O", 0.6587, 0.9437, 0.8081], ["Sc", 0.9353, 0.6331, 0.3077], ["Sc", 0.5952, 0.2586, 0.6794], ["O", 0.7479, 0.2654, 0.4444], ["Sc", 0.4516, 0.2692, 0.9961], ["N", 0.1943, 0.3703, 0.296], ["Sc", 0.5049, 0.0434, 0.8495], ["O", 0.1562, 0.1937, 0.4389], ["O", 0.9303, 0.972, 0.0734], ["N", 0.2168, 0.5975, 0.1791], ["O", 0.4611, 0.9028, 0.9736], ["Sc", 0.8763, 0.3254, 0.5978], ["O", 0.3268, 0.0838, 0.8867], ["O", 0.553, 0.7488, 0.2864], ["Si", 0.1758, 0.6439, 0.7832], ["O", 0.1477, 0.8941, 0.5401], ["O", 0.3841, 0.4294, 0.9066], ["O", 0.3507, 0.5893, 0.381], ["N", 0.1346, 0.6637, 0.4144], ["Si", 0.2652, 0.9148, 0.2145], ["O", 0.8115, 0.7929, 0.9494], ["N", 0.0996, 0.6697, 0.6531], ["Sc", 0.2175, 0.188, 0.2274], ["O", 0.9503, 0.4281, 0.729], ["O", 0.7555, 0.2462, 0.7519], ["Sc", 0.6236, 0.8128, 0.9476], ["O", 0.8541, 0.1741, 0.2472], ["O", 0.7595, 0.6998, 0.2267], ["N", 0.9195, 0.2869, 0.9582], ["Si", 0.6496, 0.5307, 0.6554], ["O", 0.5017, 0.9054, 0.4847], ["Si", 0.8614, 0.8791, 0.4778], ["Si", 0.1248, 0.3391, 0.4306], ["O", 0.4646, 0.3489, 0.4248]]}, "run_times": ["r²SCAN and HSE06 on the channel's crystal in our DFT code (4 atoms): 11 s on 16 vCPUs (Intel Xeon).", "melt, quench and vibrations of the glass with PET-MAD, 6 runs (112 atoms): 1,580 to 2,376 s each on 4 vCPUs (AMD EPYC, Intel Xeon).", "r²SCAN relaxation of the glass in our DFT code, 6 runs (112 atoms): 109 to 357 s each on 16 vCPUs (AMD EPYC, Intel Xeon).", "levels of the glass in our DFT code, once with HSE06 and twice with dielectric-dependent PBE0, 6 runs (112 atoms): 243 to 431 s each on 16 vCPUs (AMD EPYC, Intel Xeon).", "melt and quench of the insulator on the channel with PET-MAD, 10 runs (300 atoms): 1,520 to 2,464 s each on 16 vCPUs (AMD EPYC).", "r²SCAN relaxation of the stack in our DFT code, 10 runs (390 atoms): 380 to 818 s each on 16 vCPUs (AMD EPYC, Intel Xeon)."]}